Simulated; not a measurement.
{"formula": "MgGaAlO4", "space_group": "P4_122", "property": "Bader charges", "method": {"name": "r²SCAN, with Bader's analysis of the density", "program": "our DFT code", "known_error": "In our tests on over 100 crystals, our DFT code's and VASP's mean charges of an element differed by 0.01 e in the median, and by about 0.3 e at most, in perchlorates, where our DFT code's match a calculation with all the electrons."}, "notes": ["A Bader charge is not an oxidation state: in a salt it's usually smaller, and in an alloy it also counts how the atoms share the space.", "Our own script averages the atoms' charges, and gives any maximum of the density on a bond between two like atoms of a non-metal or metalloid to those atoms.", "The remaining notes are on the crystal's structure and ground state.", "The gap in r²SCAN is typically 20 to 30% too narrow, by our tests."], "structure": {"cell": {"a": 5.769, "c": 8.107}, "sites": [["Mg", "4a", 0, 0.2483, 0], ["Ga", "4c", 0.254, 0.254, 0.375], ["Al", "4b", 0.5, 0.2478, 0], ["O", "8d", 0.0183, 0.2653, 0.7474], ["O", "8d", 0.2648, 0.4854, 0.985]], "relaxed_in": "r²SCAN", "starting_structure": "a calculated one from the Open Quantum Materials Database"}, "values": {"mean_charges_e": {"Mg": 1.75, "Ga": 1.94, "Al": 2.59, "O": -1.57}, "mean_basin_volumes_Å3": {"Mg": 4.3, "Ga": 8.6, "Al": 3.2, "O": 12.8}}, "ground_state": {"method": "r²SCAN", "program": "our DFT code", "energy_above_hull_meV_per_atom": 0, "magnetic_order": "none"}, "run_times": {"this_property": ["Our DFT code, r²SCAN single point with Bader charges (28 atoms, 150 k-points): 34 s on 4 vCPUs (AMD EPYC)."]}}